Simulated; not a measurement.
{"formula": "Zr2ZnGa9", "space_group": "P4/mmm", "property": "Bader charges", "method": {"name": "r²SCAN, with Bader's analysis of the density", "program": "our DFT code", "known_error": "In our tests on over 100 crystals, our DFT code's and VASP's mean charges of an element differed by 0.01 e in the median, and by about 0.3 e at most, in perchlorates, where our DFT code's match a calculation with all the electrons."}, "notes": ["Sites are numbered by element in the order of the structure's list, and are given only where an element's atoms differ by 0.05 e or more.", "A Bader charge is not an oxidation state: in a salt it's usually smaller, and in an alloy it also counts how the atoms share the space.", "Our own script averages the atoms' charges, and gives any maximum of the density on a bond between two like atoms of a non-metal or metalloid to those atoms.", "Electrons between the atoms, as in an electride, count as an atom's unless the density has a maximum there."], "structure": {"cell": {"a": 4.039, "c": 12.569}, "sites": [["Zr", "2g", 0, 0, 0.3398], ["Zn", "1a", 0, 0, 0], ["Ga", "1c", 0.5, 0.5, 0], ["Ga", "2e", 0, 0.5, 0.5], ["Ga", "2h", 0.5, 0.5, 0.3328], ["Ga", "4i", 0, 0.5, 0.162]], "relaxed_in": "r²SCAN", "starting_structure": "a calculated one from the Alexandria database"}, "values": {"mean_charges_e": {"Zr": 1.3, "Zn": 0.15, "Ga": -0.3}, "charges_of_unlike_sites_e": {"Ga1": -0.06, "Ga2": -0.46, "Ga3": -0.49, "Ga4": -0.19}, "mean_basin_volumes_Å3": {"Zr": 15.0, "Zn": 14.8, "Ga": 17.8}}, "ground_state": {"method": "r²SCAN", "program": "our DFT code", "energy_above_hull_meV_per_atom": 114, "magnetic_order": "none"}, "run_times": {"this_property": ["Our DFT code, r²SCAN single point with Bader charges (12 atoms, 432 k-points): 28 s on 4 vCPUs (AMD EPYC)."]}}